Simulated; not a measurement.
{"subject": "SiGe with In on 3.12% of the Ge sites (7.3×10²⁰ cm⁻³)", "series": ["Dopants on 3.12% of the Ge sites of SiGe (7.3×10²⁰ cm⁻³)", "In on Ge in SiGe"], "host": {"name": "SiGe", "space_group": "F-43m", "conventional_vectors_ang": {"a": [5.547, 0.0, 0.0], "b": [0.0, 5.547, 0.0], "c": [0.0, 0.0, 5.547]}, "about": "Its lattice was relaxed beforehand in our DFT code, with r²SCAN. It's an ordered model of an alloy whose real crystals are usually disordered.", "conduction_edge_at": "0.83 of the way from Γ to X", "valence_edge_at": "Γ"}, "cell": {"about": "One neutral dopant in a periodic cell with the undoped lattice, so the dopants form an ordered array, all of them substitutional, with no pairs, clusters or compensating defects. It doesn't show whether so much can be dissolved, or how much of it would be active in a real sample. In particular, one neutral dopant can't form a negative DX centre by taking another's electron.", "formula": "Ge31Si32In", "nearest_dopants_apart_ang": 11.1, "vectors_ang": [[11.094, 0.0, 0.0], [0.0, 11.094, 0.0], [0.0, 0.0, 11.094]]}, "structure": {"method": "r²SCAN in VASP 6.6.1 (our patched build), on a k-mesh of 3×3×3, through Γ, with our own optimiser. PBEsol first relaxed 6 starts with no symmetry in a cell of 64 atoms: the dopant on its site, with its neighbours moved out or in, with a bond broken in either of two ways, and shaken. r²SCAN then relaxed the lowest few there, each with the symmetry that it nearly had, and the best once more with no symmetry and a bond stretched. A form with less symmetry is taken only if it's lower by about 0.03 eV. In r²SCAN, a dopant whose valence differs from the replaced atom's began with a moment, and unless one is given lost it, or was lower without it. A hybrid's own relaxation, which wasn't run, might trap a carrier that this leaves free.", "site": "Ge site, beside 4 Si", "point_group": "-43m", "keeps_the_site's_symmetry": true, "dopant's_move_ang": 0.0, "bonds_ang": ["Si 2.515", "Si 2.515", "Si 2.515", "Si 2.515"], "the_replaced_atom's_bonds_ang": ["Si 2.402", "Si 2.402", "Si 2.402", "Si 2.402"], "atoms_near_the_dopant_ang": ["In 0.000 0.000 0.000", "Si -1.452 -1.452 1.452", "Si -1.452 1.452 -1.452", "Si 1.452 -1.452 -1.452", "Si 1.452 1.452 1.452", "Ge 0.011 2.793 2.793", "Ge -0.011 2.793 -2.793", "Ge -0.011 -2.793 2.793", "Ge 0.011 -2.793 -2.793", "Ge 2.793 0.011 2.793", "Ge 2.793 -0.011 -2.793", "Ge 2.793 2.793 0.011", "Ge 2.793 -2.793 -0.011", "Ge -2.793 -0.011 2.793", "Ge -2.793 0.011 -2.793", "Ge -2.793 2.793 -0.011", "Ge -2.793 -2.793 0.011"]}, "lattice_strain": {"method": "r²SCAN in VASP 6.6.1 (our patched build): the doped cell's stress, less the undoped cell's and corrected for the plane waves' cutoff and the forces left on its atoms, over the host's stiffness. This is the strain that would free the cell, to first order, averaged over the dopant's orientations. It includes the free carriers' own effect. The bands below are at the undoped lattice, and the gap's further change is the undoped host's under this strain, in r²SCAN.", "known_error": "Against measured lattices, for 17 dopants in Si, Ge, diamond, GaAs, GaSb and two oxides, the median error in the strain over the dopants' density was 0.25 Å³, or 9%, with every sign right, which passed our check. In those oxides, Nb's in SrTiO₃ was 1% too large, and Sn's in In₂O₃ 37% too small. It has no layered host.", "mean_linear_strain_percent": 0.262, "linear_strain_over_the_dopants'_density_ang3": 3.58, "gap's_further_change_eV": 0.012}, "bands": {"method": "Each method is a self-consistent run in VASP 6.6.1 (our patched build) on the structure above, with a Gaussian smearing of 0.08 eV and no spin–orbit coupling. Our own script unfolds its orbitals by projecting them on the host's Bloch states. A doped cell's band edge is where most of the weight of the host's edge state has gone, so the dopant's own states may lie in the gap beyond it. Where the dopant splits degenerate states, an edge or valley is the mean of those that fold onto one k-point of the cell. Changes are from the same cell with no dopant, and an edge's own shift is against the mean potential at the cores of the host's atoms beyond the dopant's neighbours. A share on an atom is that of the weight within all the atoms' spheres. Carriers count as free where over half of their orbital (or 35%, if that gives a whole number of them) lies on the host's few states nearest the edge, or nearly all on its nearest dozen, and the edge itself holds some. Two filled orbitals that share one such state evenly count as one. The plane waves reach 330 eV, with the PAW files Ge_GW, In_d_GW and Si_GW. The undoped host's Fermi surface for that many carriers comes from fine k-meshes of its primitive cell, in the same method, at 0 K, and gives the rigid bands' values. The unfolded band's shift and slope at 4 pairs of k-points then give the values with the dopant, and those with the same carriers in a uniform background in its place. Those points lie away from the array's Bragg planes, on HSE06's surface for the nearest of 0.5, 1, 2 or 3 carriers in the cell. An ordered array also slows an orbital just by mixing in the host's states that it folds nearby, as a random alloy wouldn't. So the slope is divided by that which the same mixture of up to 14 of the nearest would have in the rigid bands. The Fermi level and the edges keep the array's repulsion between those states, except among nearly level ones, whose mean is taken. The optical mass is ne²/ε₀ωp², with ωp unscreened, so a measured plasma edge lies lower by about √ε∞. It has no enhancement by phonons. None of these functionals has the carriers' dynamical screening, which narrows a real doped crystal's gap, and only the hybrid has part of their exchange. The array folds host states near the valence edge onto each other, and the dopant's self-consistent potential mixes them. The scattering potential is the root-mean-square matrix element between those that first become nearly level, about 0.34 eV from the edge and 0.57 Å⁻¹ apart, times the cell's volume. Where a second band is nearly level at the same wavevector, the mean includes the element with it too, which may be zero by symmetry. In the Born approximation the rate of scattering between them goes as its square. It isn't a mobility, and says nothing of scattering between other states. It's left out where the dopant mixes them strongly with further levels.", "known_error": "The masses missed our check against measured plasma energies: for 10 pairs of host and dopant, HSE06's median error was 32%, and the meta-GGAs' 19 to 34%. In HSE06, Mo in In₂O₃ got no mass, and counts as a miss. P in Ge was within 1%, Sn in In₂O₃ about 10% too light, C in GaAs 45% too heavy, and Nb in SrTiO₃ 65% too light. Two labs' masses for Al in ZnO themselves differ by a factor of 1.8. The rise of the absorption edge, or of the Fermi level over the valence edge, missed our check: for 10 donors in oxides and GaN, HSE06's was always above the measured one, by a median of 0.24 eV, or 82%, and the meta-GGAs' by 0.23 to 0.29 eV. It had the right order in 39 of the 41 pairs of one lab's samples that differ by over 0.05 eV. The gap's narrowing by carriers missed our check: for Si in β-Ga₂O₃ and Zn in GaAs, HSE06 gave only about 12% of that inferred from measurements, and the meta-GGAs about 5%. In our tests on F in ZnO and Al in Si, a cutoff of 620 eV with finer grids moved the meta-GGAs' change of gap, Fermi level and mass by at most 1%. For Al in 54 atoms of Si, a finer k-mesh moved HSE06's by 3%, 1% and under 1%. The array's shape matters. For 147 dopants in two shapes of cell, scaled to one concentration, r²SCAN's change of gap differed by a median of 0.012 eV (28% of it), and for one in ten by over 0.04 eV, or more than its own size. Between two shapes of cell, for 120 donors and acceptors in r²SCAN, the dopant's effect on the Fermi level differed by a median of 0.006 eV (2% of its depth), and for one in ten by over 0.04 eV (9%). Its effect on the mass differed by under 4% of the mass for nine in ten.", "HSE06, a screened hybrid": {"k_mesh": "2×2×2, shifted off Γ", "spin": "It was run without spin.", "outcome": "Each dopant gives 1 free hole to the host's valence band, or 7.3×10²⁰ cm⁻³.", "undoped_gap_eV": 1.091, "gap_change_eV": -0.127, "conduction_edge": {"shift_eV": 0.051, "weight_kept_percent": 98, "on_the_dopant_percent": 1.2}, "valence_edge": {"shift_eV": 0.178, "weight_kept_percent": 91, "on_the_dopant_percent": 5.5, "split_between": [{"shift_eV": -0.841, "weight_percent": 8}, {"shift_eV": 0.178, "weight_percent": 91}]}, "next_valleys": [{"band": "conduction", "at": "L", "from_the_edge_when_undoped_eV": 0.427, "change_eV": 0.019}], "free_holes": {"with_the_dopant": {"fermi_level_below_the_valence_edge_eV": 0.276, "fermi_level_below_the_conduction_edge_eV": 1.24, "optical_mass_in_electron_masses": 0.321, "unscreened_plasma_energy_eV": 1.77}, "undoped_in_a_uniform_background": {"gap_change_eV": -0.006, "fermi_level_below_the_valence_edge_eV": 0.295, "optical_mass_in_electron_masses": 0.316, "unscreened_plasma_energy_eV": 1.79}, "undoped_with_rigid_bands": {"fermi_level_below_the_valence_edge_eV": 0.291, "optical_mass_in_electron_masses": 0.318, "unscreened_plasma_energy_eV": 1.78, "states_at_the_fermi_level_per_eV_cm3": 4e+21}}, "band_at_the_fermi_surface": {"slope_over_the_undoped_band's": 0.99, "at_each_pair_of_k_points": [1.0, 1.0, 0.98, 0.98], "with_only_the_seven_nearest_put_down_to_the_array": 0.95, "with_the_array's_own_slowing": 0.9, "weight_kept_percent": 82, "on_the_dopant_percent": 6.9, "mostly_in_its_shell": "p", "on_the_replaced_atom_when_undoped_percent": 1.9}, "scattering_potential_for_holes_eV_ang3": 110.0}, "r²SCAN, a meta-GGA": {"k_mesh": "6×6×6, shifted off Γ", "spin": "It was run without spin.", "outcome": "Each dopant gives 1 free hole to the host's valence band, or 7.3×10²⁰ cm⁻³.", "undoped_gap_eV": 0.774, "gap_change_eV": -0.104, "conduction_edge": {"shift_eV": 0.054, "weight_kept_percent": 98, "on_the_dopant_percent": 1.2}, "valence_edge": {"shift_eV": 0.159, "weight_kept_percent": 90, "on_the_dopant_percent": 5.8, "split_between": [{"shift_eV": -0.817, "weight_percent": 8}, {"shift_eV": 0.159, "weight_percent": 90}]}, "next_valleys": [{"band": "conduction", "at": "L", "from_the_edge_when_undoped_eV": 0.421, "change_eV": 0.017}], "free_holes": {"with_the_dopant": {"fermi_level_below_the_valence_edge_eV": 0.276, "fermi_level_below_the_conduction_edge_eV": 0.946, "optical_mass_in_electron_masses": 0.318, "unscreened_plasma_energy_eV": 1.78}, "undoped_in_a_uniform_background": {"gap_change_eV": 0.016, "fermi_level_below_the_valence_edge_eV": 0.295, "optical_mass_in_electron_masses": 0.313, "unscreened_plasma_energy_eV": 1.8}, "undoped_with_rigid_bands": {"fermi_level_below_the_valence_edge_eV": 0.296, "optical_mass_in_electron_masses": 0.312, "unscreened_plasma_energy_eV": 1.8, "states_at_the_fermi_level_per_eV_cm3": 4e+21}, "rigid_bands'_change_with_spin_orbit_coupling": {"fermi_level's_depth_eV": 0.055, "optical_mass_percent": 9}}, "band_at_the_fermi_surface": {"slope_over_the_undoped_band's": 0.98, "at_each_pair_of_k_points": [0.99, 0.99, 0.98, 0.98], "with_only_the_seven_nearest_put_down_to_the_array": 0.94, "with_the_array's_own_slowing": 0.89, "weight_kept_percent": 81, "on_the_dopant_percent": 7.3, "mostly_in_its_shell": "p", "on_the_replaced_atom_when_undoped_percent": 1.9}, "scattering_potential_for_holes_eV_ang3": 110.0}, "TASK, a meta-GGA made for band gaps": {"k_mesh": "6×6×6, shifted off Γ", "spin": "It was run without spin.", "outcome": "Each dopant gives 1 free hole to the host's valence band, or 7.3×10²⁰ cm⁻³.", "undoped_gap_eV": 1.105, "gap_change_eV": -0.118, "conduction_edge": {"shift_eV": 0.057, "weight_kept_percent": 98, "on_the_dopant_percent": 1.0}, "valence_edge": {"shift_eV": 0.175, "weight_kept_percent": 91, "on_the_dopant_percent": 5.7, "split_between": [{"shift_eV": -0.913, "weight_percent": 8}, {"shift_eV": 0.175, "weight_percent": 91}]}, "next_valleys": [{"band": "conduction", "at": "L", "from_the_edge_when_undoped_eV": 0.541, "change_eV": 0.018}], "free_holes": {"with_the_dopant": {"fermi_level_below_the_valence_edge_eV": 0.306, "fermi_level_below_the_conduction_edge_eV": 1.293, "optical_mass_in_electron_masses": 0.295, "unscreened_plasma_energy_eV": 1.85}, "undoped_in_a_uniform_background": {"gap_change_eV": 0.018, "fermi_level_below_the_valence_edge_eV": 0.329, "optical_mass_in_electron_masses": 0.289, "unscreened_plasma_energy_eV": 1.87}, "undoped_with_rigid_bands": {"fermi_level_below_the_valence_edge_eV": 0.329, "optical_mass_in_electron_masses": 0.289, "unscreened_plasma_energy_eV": 1.87, "states_at_the_fermi_level_per_eV_cm3": 3.6e+21}}, "band_at_the_fermi_surface": {"slope_over_the_undoped_band's": 0.98, "at_each_pair_of_k_points": [0.99, 0.99, 0.97, 0.97], "with_only_the_seven_nearest_put_down_to_the_array": 0.94, "with_the_array's_own_slowing": 0.89, "weight_kept_percent": 82, "on_the_dopant_percent": 7.3, "mostly_in_its_shell": "p", "on_the_replaced_atom_when_undoped_percent": 1.9}, "scattering_potential_for_holes_eV_ang3": 120.0}, "LAK, a meta-GGA made for gaps and bonding": {"k_mesh": "6×6×6, shifted off Γ", "spin": "It was run without spin.", "outcome": "Each dopant gives 1 free hole to the host's valence band, or 7.3×10²⁰ cm⁻³.", "undoped_gap_eV": 1.112, "gap_change_eV": -0.115, "conduction_edge": {"shift_eV": 0.056, "weight_kept_percent": 98, "on_the_dopant_percent": 1.1}, "valence_edge": {"shift_eV": 0.171, "weight_kept_percent": 89, "on_the_dopant_percent": 6.2, "split_between": [{"shift_eV": -0.784, "weight_percent": 9}, {"shift_eV": 0.171, "weight_percent": 89}]}, "next_valleys": [{"band": "conduction", "at": "L", "from_the_edge_when_undoped_eV": 0.451, "change_eV": 0.018}], "free_holes": {"with_the_dopant": {"fermi_level_below_the_valence_edge_eV": 0.265, "fermi_level_below_the_conduction_edge_eV": 1.261, "optical_mass_in_electron_masses": 0.338, "unscreened_plasma_energy_eV": 1.73}, "undoped_in_a_uniform_background": {"gap_change_eV": 0.015, "fermi_level_below_the_valence_edge_eV": 0.289, "optical_mass_in_electron_masses": 0.33, "unscreened_plasma_energy_eV": 1.75}, "undoped_with_rigid_bands": {"fermi_level_below_the_valence_edge_eV": 0.289, "optical_mass_in_electron_masses": 0.329, "unscreened_plasma_energy_eV": 1.75, "states_at_the_fermi_level_per_eV_cm3": 4.1e+21}}, "band_at_the_fermi_surface": {"slope_over_the_undoped_band's": 0.97, "at_each_pair_of_k_points": [0.98, 0.98, 0.97, 0.97], "with_only_the_seven_nearest_put_down_to_the_array": 0.93, "with_the_array's_own_slowing": 0.87, "weight_kept_percent": 79, "on_the_dopant_percent": 8.0, "mostly_in_its_shell": "p", "on_the_replaced_atom_when_undoped_percent": 1.8}, "scattering_potential_for_holes_eV_ang3": 120.0}, "agreement": "The methods agree on the number of free carriers. At the undoped lattice the gap narrows in HSE06, r²SCAN, TASK and LAK. Against the rigid bands', the optical mass changes by no more than 8% in HSE06, r²SCAN, TASK and LAK."}, "run_times": ["PBEsol relaxation of a doped cell in VASP, 6 runs (64 atoms): 212 to 395 s each on 8 vCPUs (AMD EPYC).", "r²SCAN relaxation of a doped cell in VASP (64 atoms): 599 s on 16 vCPUs (AMD EPYC).", "r²SCAN relaxation of a doped cell in VASP (64 atoms): 1,034 s on 32 vCPUs (AMD EPYC).", "r²SCAN bands of the doped cell in VASP (64 atoms): 666 s on 16 vCPUs (AMD EPYC).", "r²SCAN stress of the doped cell in VASP (64 atoms): 613 s on 16 vCPUs (AMD EPYC).", "r²SCAN stress of the undoped cell in VASP (64 atoms): 574 s on 16 vCPUs (AMD EPYC).", "r²SCAN bands of the undoped cell in VASP (64 atoms): 598 s on 16 vCPUs (AMD EPYC).", "r²SCAN bands of the undoped cell with carriers in a uniform background in VASP (64 atoms): 486 s on 16 vCPUs (AMD EPYC).", "TASK bands of the doped cell in VASP (64 atoms): 728 s on 16 vCPUs (AMD EPYC).", "TASK bands of the undoped cell in VASP (64 atoms): 476 s on 16 vCPUs (AMD EPYC).", "TASK bands of the undoped cell with carriers in a uniform background in VASP (64 atoms): 584 s on 16 vCPUs (AMD EPYC).", "LAK bands of the doped cell in VASP (64 atoms): 751 s on 16 vCPUs (AMD EPYC).", "LAK bands of the undoped cell in VASP (64 atoms): 496 s on 16 vCPUs (AMD EPYC).", "LAK bands of the undoped cell with carriers in a uniform background in VASP (64 atoms): 625 s on 16 vCPUs (AMD EPYC).", "HSE06 bands of the doped cell in VASP (64 atoms): 1,972 s on 32 vCPUs (AMD EPYC).", "HSE06 bands of the undoped cell in VASP (64 atoms): 1,135 s on 32 vCPUs (AMD EPYC).", "HSE06 bands of the undoped cell with carriers in a uniform background in VASP (64 atoms): 1,037 s on 32 vCPUs (AMD EPYC)."]}